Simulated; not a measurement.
{"formula": "Y2MnO2Se2", "space_group": "C2/m", "property": "electric field gradients and quadrupole couplings", "method": {"name": "r²SCAN", "program": "dft", "known_error": "In our tests on 74 crystals, none a known magnet or with a U, 83 quadrupole couplings lay typically 10% from the measured ones, but small ones can be far off, and in four salts with nearly degenerate d orbitals Fe's Mössbauer splittings were mostly 1.6 to 3 times too large."}, "notes": ["The gradients are for atoms at rest. Vzz is the tensor's principal value of largest size. A coupling is the size of eQVzz/h, for the isotope's tabulated quadrupole moment Q (Stone, IAEA, INDC(NDS)-0833, 2021).", "The gradients are those of the magnetic state, whose order, uneven filling of the orbitals or slight distortion can give a site a gradient or an asymmetry that the structure's symmetry forbids. Where it makes a site's atoms differ, the largest is given. An NQR line leaves out the hyperfine field of that order, which would split it.", "The remaining notes are on the crystal's structure and ground state.", "r²SCAN can choose the wrong magnetic order, or give one to a crystal that really has none."], "caution": "The crystal's structure or ground state is in some doubt; see the notes after the results.", "values": {"sites": {"Y": {"Vzz_1e21_V_per_m2": 10.4, "asymmetry": 0.61}, "Mn": {"Vzz_1e21_V_per_m2": -9.68, "asymmetry": 0.07, "Vzz_axis": "towards a neighbouring O", "isotope": "55Mn", "quadrupole_coupling_size_MHz": 77.2, "highest_NQR_line_MHz": 23.1}, "O": {"Vzz_1e21_V_per_m2": 2.05, "asymmetry": 0.1, "isotope": "17O", "quadrupole_coupling_size_MHz": 1.27, "highest_NQR_line_MHz": 0.379}, "Se": {"Vzz_1e21_V_per_m2": -2.49, "asymmetry": 0.14}}}, "structure": {"cell": {"a": 11.307, "b": 3.773, "c": 6.975, "beta": 122.05}, "sites": [["Y", "4i", 0.1912, 0, 0.7504], ["Mn", "2a", 0, 0, 0], ["O", "4i", 0.2007, 0, 0.0827], ["Se", "4i", 0.4332, 0, 0.6671]], "relaxed_in": "r²SCAN", "starting_structure": "a calculated one from the Alexandria database"}, "ground_state": {"method": "r²SCAN", "program": "dft", "energy_above_hull_meV_per_atom": 72, "magnetic_order": "antiferromagnetic"}, "notes_on_the_results": {"notes": ["By Löwdin's projections, Mn's d orbitals hold 5.32 electrons, and dxy + dx²−y² − (dxz + dyz)/2 − dz² is −0.01, with z along the axis of Vzz. These counts move charge from anions to cations, so they compare only between sites with like neighbours, and to about 0.03 electron. A positive imbalance makes Vzz more positive, but uneven p orbitals, which aren't counted, often outweigh it.", "The remaining notes are on the crystal's structure and ground state.", "Another structure of this formula, one built by analogy with a form of Ce₂MnO₂Se₂, in space group P-4m2, lies 55 meV per atom below the crystal.", "Without a U, the gap in r²SCAN of a compound with moments on an open d shell can be several times too narrow."]}, "run_times": {"this_property": ["r²SCAN single point with electric field gradients (14 atoms, 180 k-points, spin-polarised): 33 s on 16 vCPUs (Intel Xeon).", "r²SCAN single point (14 atoms, 180 k-points, spin-polarised): 32 s on 16 vCPUs (Intel Xeon).", "Together these used 17 vCPU-minutes."]}}